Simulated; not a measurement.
{"step": "Si–Si + NH₃ → Si–NH₂ + H–Si", "site": "a vacancy of O", "place": "0.3 Å into the Si from interface 1, the upper (001) face of Si under SiO₂", "stack": "HfO₂/SiO₂ on Si(001)", "series": ["the reactions of one O vacancy (at O99, a vacancy of O) in a stack of HfO₂/SiO₂ on Si(001), by the reagent", "Si–Si + NH₃ → Si–NH₂ + H–Si, at the vacancy that O99 leaves in a stack of HfO₂/SiO₂ on Si(001), and in stacks of the same bonding, by the channel's share of Ge"], "model": "The clean cell has 289 atoms and is 10.9 × 10.9 Å in the plane. It repeats 16 Å of Si, 6 Å of amorphous SiO₂, 10 Å of amorphous HfO₂ and 6 Å of amorphous SiO₂, with no vacuum. The cell is a periodic stack of 16 Å of Si(001), at its own r²SCAN lattice in the plane, and 10 Å of amorphous HfO₂, of about 9.5 g/cm³, with 6 Å of amorphous SiO₂ between them on each side. The channel's two faces have 24 Si–O and 4 Si–H bonds, and 2 Si–Si between their own atoms. The film has just enough oxygen to close every shell. The learned potentials NEP89 and PET-MAD melted the film and cooled it over about 160 ps, with restraints that kept the faces' chosen bonds, the layers and a small dipole, and kept it from crystallising. It was chosen from several such quenches for a clean gap and a weak field in the channel, in r²SCAN. r²SCAN made and undid 24 defects in it, to let it settle, and relaxed its atoms and its period. A real interface has many local structures, and this is only one model.", "method": "Plane-wave PAW DFT in our DFT code, with waves that fade out about a cutoff of 510 eV and end at 561, the one k-point (¼, ¼, ¼) and 0.01 eV of Gaussian smearing. A model of springs sketched routes for this step, with its possible partners and the sides from which they meet. A learned potential followed those, and proposed 4 routes. The meta-GGA r²SCAN took a single point at each one's top, and relaxed the ends of each, with all atoms free in a fixed lattice. It ran a climbing-image nudged elastic band of five inner images on 1 of them. The screened hybrid HSE06 then relaxed that route's ends and band again. The values in the double range-separated hybrid HISS are single points on HSE06's structures. The values in r²SCAN+rVV10 and the GGA RPBE are single points on r²SCAN's structures. The periodic images of each stage's fitted dipole are removed by this study's own model of layered dielectrics. Every functional's start, top and end were solved with a search for lower electronic states. This is one step at one site of one model, and another mechanism can be lower. The energies have no vibrations, tunnelling or temperature.", "known_errors": "Against 10 measured activation energies of H₂'s reaction with dangling bonds and of the H's loss, with zero-point terms, HSE06 was 0.35 eV off on average (16% of their size). That missed our marks, but beat predicting no change between like cases. The others' mean misses were: HISS 0.36 eV (17%), r²SCAN 0.39 eV (18%). At the Si and Ge of a channel, its barriers counted from H₂ in the gas were on average 0.33 eV too low (21%), and its energies to free an H atom 0.48 eV too high (18%). Some of the measured barriers count from H₂ dissolved in the oxide, which could move that first error by 0.1 eV (6%) either way. Those are all in Si, SiGe, SiC or SiO₂, and no other material's, passivant's or step's energy was checked. In 162 cases drawn at random, a wider search from another seed found a top over 0.1 eV lower in r²SCAN for 11, by up to 1.05 eV (65% of its barrier). In 124 cases, VASP's r²SCAN barrier on the same structures differed by 0.01 eV on average (0.9%). A site alone was relaxed once from the clean stack's structure, with no search for lower forms. ", "notes": ["In HSE06 the molecule starts bonded to Hf140, 1.68 eV under the separated parts, so the barrier from the start includes freeing it from there."], "conventions": "The reaction energy is the end's less the start's. Each is this route's own local minimum, with the reactants or the products side by side, and their lowest form can lie well under it. Atoms keep their numbers in the clean stack, but for added ones and the site's own H, which follow those, and z runs across the layers. Each near atom is given in one periodic image, so a bond may cross the cell's edge. An IAO charge is an atom's charge in our DFT code's intrinsic atomic orbitals.", "bonds_in_HSE06": {"broken": ["Si95–Si96", "Hf140–N290", "N290–H293"], "formed": ["Si95–H293", "Si96–N290"]}, "barrier_eV": {"HSE06": 3.88, "HISS": 4.09, "r²SCAN": 3.81, "r²SCAN+rVV10": 3.82, "RPBE": 3.82}, "reverse_barrier_eV": {"HSE06": 1.34, "HISS": 1.53, "r²SCAN": 1.34, "r²SCAN+rVV10": 1.33, "RPBE": 1.2}, "reaction_energy_eV": {"HSE06": 2.53, "HISS": 2.56, "r²SCAN": 2.47, "r²SCAN+rVV10": 2.49, "RPBE": 2.62}, "eV over the neutral site alone and NH₃ in the gas": {"start": {"HSE06": -1.68, "HISS": -1.8, "r²SCAN": -1.87, "r²SCAN+rVV10": -2.12, "RPBE": -1.24}, "top": {"HSE06": 2.19, "HISS": 2.29, "r²SCAN": 1.93, "r²SCAN+rVV10": 1.7, "RPBE": 2.58}, "end": {"HSE06": 0.85, "HISS": 0.77, "r²SCAN": 0.59, "r²SCAN+rVV10": 0.37, "RPBE": 1.38}}, "agreement_of_the_functionals": {"spread_of_the_barrier": "0.28 eV, or 7% of HSE06's barrier", "all_give_the_reaction_energy_one_sign": true}, "paths": {"HSE06": {"distance_along_it_angstrom": [0.0, 2.2, 4.58, 6.91, 10.49, 13.32, 14.84], "uncorrected_energy_eV": [0.0, 0.02, 0.01, 0.02, 1.57, 3.87, 2.52], "lengths_angstrom": {"Si95–Si96": [2.49, 2.49, 2.49, 2.49, 2.48, 3.1, 3.32], "Si95–H293": [5.17, 4.69, 3.94, 4.79, 3.42, 1.71, 1.53], "Si96–N290": [5.04, 4.82, 5.04, 4.89, 2.85, 1.85, 1.77], "Hf140–N290": [2.29, 2.3, 2.3, 2.31, 3.84, 4.56, 4.72], "N290–H293": [1.02, 1.01, 1.01, 1.01, 1.01, 1.37, 2.3]}}, "r²SCAN": {"distance_along_it_angstrom": [0.0, 1.83, 3.4, 5.07, 6.86, 8.53, 10.05], "uncorrected_energy_eV": [0.0, 0.02, 0.21, 1.49, 1.72, 3.8, 2.46], "lengths_angstrom": {"Si95–Si96": [2.49, 2.49, 2.5, 2.49, 2.5, 3.07, 3.28], "Si95–H293": [5.05, 4.91, 4.16, 3.63, 2.8, 1.71, 1.55], "Si96–N290": [5.0, 4.87, 4.28, 3.16, 2.14, 1.86, 1.78], "Hf140–N290": [2.29, 2.29, 2.36, 3.63, 4.29, 4.53, 4.68], "N290–H293": [1.02, 1.02, 1.02, 1.01, 1.01, 1.38, 2.31]}}}, "hydrogen's_vibrations_in_r²SCAN": {"moving_atoms_with_all_others_held": ["H293"], "harmonic_modes_per_cm": {"start": [976, 1209, 3359], "top": ["1264i", 1054, 1367], "end": [634, 1008, 1745]}, "zero_point_energy_to_add_eV": {"barrier": {"H": -0.194, "D": -0.137}, "reverse_barrier": {"H": -0.06, "D": -0.042}, "reaction_energy": {"H": -0.134, "D": -0.095}}}, "rates": {"about": "Estimates as (kT/h) exp(−barrier/kT), with any zero-point term above, and with no entropy or tunnelling. They are for atoms that already lie as at that end, so the supply of a reactant isn't in them. A barrier under 0.15 eV has none, nor has a path with no top between its ends, or an end that is held or that lies over a dip. The isotope ratio is from the harmonic partition functions of the modes above. An error of 0.1 eV is a factor of 18 at 125 °C, and of 6 at 400 °C.", "forward at 125 °C": {"log10_per_second": {"HSE06": -33.7, "HISS": -36.4, "r²SCAN": -32.9, "r²SCAN+rVV10": -33.0, "RPBE": -33.0}, "spread_in_decades": 3.5, "rate_over_that_with_D_for_every_moving_H": 5.3}, "forward at 400 °C": {"log10_per_second": {"HSE06": -14.4, "HISS": -16.0, "r²SCAN": -13.9, "r²SCAN+rVV10": -14.0, "RPBE": -14.0}, "spread_in_decades": 2.1, "rate_over_that_with_D_for_every_moving_H": 2.7}, "reverse at 125 °C": {"log10_per_second": {"HSE06": -3.3, "HISS": -5.7, "r²SCAN": -3.3, "r²SCAN+rVV10": -3.2, "RPBE": -1.5}, "spread_in_decades": 4.2, "rate_over_that_with_D_for_every_moving_H": 1.9}, "reverse at 400 °C": {"log10_per_second": {"HSE06": 3.6, "HISS": 2.1, "r²SCAN": 3.6, "r²SCAN+rVV10": 3.6, "RPBE": 4.6}, "spread_in_decades": 2.5, "rate_over_that_with_D_for_every_moving_H": 1.6}}, "electrons_in_HSE06": {"gap of Si, eV": 1.13, "start": {"iao_charges": {"N290": -0.78, "H291": 0.34, "H292": 0.34, "H293": 0.34, "Si96": 0.55, "Si95": 0.55}}, "top": {"iao_charges": {"N290": -0.84, "H291": 0.31, "H292": 0.32, "H293": 0.12, "Si96": 0.88, "Si95": 0.45}}, "end": {"iao_charges": {"N290": -0.95, "H291": 0.29, "H292": 0.31, "H293": -0.17, "Si96": 0.98, "Si95": 0.74}}}, "ends_in_HSE06": {"start": [{"atom": "N290", "bonds_angstrom": {"H292": 1.015, "H291": 1.015, "H293": 1.018, "Hf140": 2.295}, "bond_angles_degrees": [106.8, 107.0, 107.3, 110.9, 111.8, 112.8]}, {"atom": "H291", "bonds_angstrom": {"N290": 1.015}}, {"atom": "H292", "bonds_angstrom": {"N290": 1.015}}, {"atom": "H293", "bonds_angstrom": {"N290": 1.018}}, {"atom": "Si96", "bonds_angstrom": {"O107": 1.678, "Si88": 2.382, "Si87": 2.437, "Si95": 2.49}, "bond_angles_degrees": [97.5, 102.9, 105.8, 111.2, 114.6, 122.8]}, {"atom": "Si95", "bonds_angstrom": {"O106": 1.657, "Si84": 2.373, "Si85": 2.406, "Si96": 2.49}, "bond_angles_degrees": [103.0, 103.2, 108.7, 110.4, 111.8, 119.7]}], "end": [{"atom": "N290", "bonds_angstrom": {"H291": 1.013, "H292": 1.016, "Si96": 1.771}, "bond_angles_degrees": [107.0, 109.8, 116.9]}, {"atom": "H291", "bonds_angstrom": {"N290": 1.013}}, {"atom": "H292", "bonds_angstrom": {"N290": 1.016}}, {"atom": "H293", "bonds_angstrom": {"Si95": 1.534}}, {"atom": "Si96", "bonds_angstrom": {"O107": 1.67, "N290": 1.771, "Si87": 2.437, "Si88": 2.517}, "bond_angles_degrees": [87.8, 96.2, 96.4, 98.9, 139.3, 151.4]}, {"atom": "Si95", "bonds_angstrom": {"H293": 1.534, "O106": 1.634, "Si84": 2.33, "Si85": 2.347}, "bond_angles_degrees": [88.3, 106.0, 107.7, 109.6, 117.2, 123.7]}]}, "near_atoms_in_HSE06_angstrom": {"start": {"H293": [-2.15, 1.56, 3.23], "N290": [-1.42, 0.88, 3.45], "Si95": [-0.13, -1.36, -0.52], "H291": [-1.87, -0.03, 3.5], "Si96": [1.76, 0.26, -0.41], "H292": [-0.8, 0.86, 2.65], "O106": [-0.8, -1.64, 0.97], "Si87": [0.72, 2.05, -1.68], "Si84": [-1.94, -0.43, -1.75], "O107": [2.39, 0.48, 1.13], "Si93": [-1.17, 3.03, -0.61], "Si92": [-3.0, 1.41, -0.61], "Si79": [-0.59, 0.82, -3.24], "Si160": [-0.79, -2.64, 2.23], "H104": [-0.87, 3.45, 0.79], "Si88": [3.41, -0.57, -1.91], "Si85": [0.79, -3.19, -1.77], "O169": [-0.21, -1.84, 3.51], "O103": [-3.82, 1.32, 0.86], "Si80": [2.09, -1.93, -3.3], "Si175": [3.44, 0.1, 2.33], "O220": [0.32, -3.76, 1.91], "O129": [3.84, -1.45, 2.17], "O242": [2.72, 0.36, 3.79], "O236": [-2.31, -3.07, 2.64], "O97": [3.62, -3.3, -0.17], "O201": [0.46, 2.81, 4.16], "Si76": [-3.25, -1.84, -3.2], "Si94": [2.5, -4.4, -0.65], "Si91": [4.67, -2.18, -0.79], "O101": [-3.17, -4.02, 0.52], "Si282": [0.14, -2.21, 5.04], "Si275": [-5.05, 2.05, 1.66], "Hf140": [-0.32, 1.45, 5.38], "O139": [0.08, -0.73, 5.72], "O214": [-4.34, 2.95, 2.82], "O173": [-2.09, 0.88, 6.23], "O143": [-2.97, -1.58, 5.86], "O241": [-3.3, 4.1, 5.01], "Si135": [-3.24, -0.18, 6.62]}, "top, those over 0.1 Å from the start": {"H293": [0.0, 0.0, 0.0], "N290": [0.42, 0.78, 1.04], "Si95": [-0.37, -1.55, -0.62], "H291": [0.41, 0.14, 1.83], "Si96": [1.83, 0.58, -0.14], "H292": [0.24, 1.72, 1.38], "O106": [-0.94, -1.96, 0.88], "Si84": [-2.07, -0.5, -1.83], "O107": [2.98, 0.68, 1.07], "Si160": [-0.87, -2.71, 2.29], "H104": [-0.95, 3.47, 0.72], "Si88": [3.27, -0.55, -1.81], "Si85": [0.74, -3.24, -1.85], "O169": [-0.26, -1.76, 3.46], "O103": [-3.7, 1.29, 0.84], "Si175": [3.71, 0.13, 2.4], "O220": [0.25, -3.86, 2.19], "O242": [2.86, 0.39, 3.79], "O236": [-2.38, -3.1, 2.75], "O201": [0.47, 2.68, 4.15], "Si76": [-3.38, -1.86, -3.26], "Si275": [-4.87, 2.01, 1.73], "Hf140": [-0.22, 1.43, 5.51], "O214": [-4.16, 2.93, 2.85], "O173": [-2.07, 0.87, 6.05]}, "end, those over 0.1 Å from the start": {"H293": [0.86, -0.91, -0.62], "N290": [0.31, 0.78, 0.85], "Si95": [-0.44, -1.73, -0.66], "H291": [0.15, 0.04, 1.52], "Si96": [1.78, 0.67, -0.13], "H292": [0.3, 1.65, 1.36], "O106": [-0.91, -1.91, 0.89], "Si87": [0.71, 2.16, -1.73], "Si84": [-2.03, -0.46, -1.81], "O107": [2.91, 0.74, 1.1], "Si160": [-0.86, -2.71, 2.28], "H104": [-0.94, 3.52, 0.72], "Si88": [3.26, -0.52, -1.79], "Si85": [0.71, -3.37, -1.88], "O103": [-3.7, 1.3, 0.86], "Si175": [3.68, 0.16, 2.4], "O220": [0.26, -3.86, 2.11], "O242": [2.86, 0.4, 3.81], "O236": [-2.37, -3.1, 2.72], "O97": [3.51, -3.29, -0.19], "O201": [0.48, 2.7, 4.16], "Si76": [-3.35, -1.85, -3.24], "Si91": [4.57, -2.16, -0.78], "Si275": [-4.88, 2.01, 1.73], "Hf140": [-0.22, 1.44, 5.5], "O214": [-4.18, 2.94, 2.86], "O173": [-2.06, 0.87, 6.05]}}, "run_times": ["r²SCAN relaxation in our DFT code (289 atoms): 156 s on 16 vCPUs (AMD EPYC).", "r²SCAN single point with a search for lower states in our DFT code, 5 runs (288 to 292 atoms): 184 to 569 s each on 32 vCPUs (AMD EPYC, AMD EPYC 9755).", "sketches of the reaction's routes from a model of springs: 6 s on 2 vCPUs (AMD EPYC).", "searches for saddles and their ends with a learned potential, and not DFT (292 atoms): 265 s on one shared H100.", "r²SCAN single point in our DFT code, 4 runs (292 atoms): 90 to 281 s each on 16 vCPUs (AMD EPYC, Intel Xeon).", "r²SCAN relaxation of a reaction's end in our DFT code, 9 runs (288 to 292 atoms): 234 to 738 s each on 16 vCPUs (AMD EPYC, Intel Xeon, Intel Xeon 6975P-C).", "r²SCAN elastic band in our DFT code (292 atoms): 1,149 s on 32 vCPUs (AMD EPYC).", "HSE06 relaxation in our DFT code (289 atoms): 481 s on 32 vCPUs (AMD EPYC).", "HSE06 single point with a search for lower states in our DFT code, 5 runs (288 to 292 atoms): 74 to 87 s each on one H100.", "HSE06 relaxation of a reaction's end in our DFT code (292 atoms): 608 s on 32 vCPUs (AMD EPYC).", "HSE06 relaxation of a reaction's end in our DFT code, 2 runs (288 to 292 atoms): 26 to 33 s each on one H100.", "HSE06 elastic band in our DFT code (292 atoms): 282 s on one H100.", "HISS single point with a search for lower states in our DFT code, 4 runs (288 to 292 atoms): 95 to 119 s each on one H100.", "HISS single point with a search for lower states in our DFT code (289 atoms): 100 s on one H200.", "RPBE single point with a search for lower states in our DFT code, 5 runs (288 to 292 atoms): 114 to 311 s each on 32 vCPUs (AMD EPYC, AMD EPYC 9755, Intel Xeon).", "r²SCAN+rVV10 single point with a search for lower states in our DFT code, 5 runs (288 to 292 atoms): 104 to 595 s each on 32 vCPUs (AMD EPYC, Intel Xeon).", "r²SCAN displacements of hydrogen in our DFT code, 3 runs (292 atoms): 319 to 583 s each on 16 vCPUs (AMD EPYC, Intel Xeon)."]}